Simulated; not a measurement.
{"material": "amorphous Si₂₅As₅Se₇₀", "nominal_atomic_percent": {"As": 5.0, "Se": 70.0, "Si": 25.0}, "how_its_cells_were_made": "A learned potential (a NEP) cooled 6 melts of about 100 atoms (starting temperature 1200 K) at 0.7 K/ps, under 0.3 GPa, and another, PET-MAD, annealed them. VASP, in r²SCAN+rVV10 without spin, then relaxed each glass's atoms and volume at 0 K. The melts were cooled under a load, which was chosen to bring six trial glasses near their measured densities. So fast a quench leaves more disorder than a real glass has, and the composition may really crystallise or unmix.", "cell": "Number 3 of 6. One cell's values scatter about the glass's.", "atoms_in_the_cell": {"As": 4, "Se": 69, "Si": 25}, "structure": {"method": "A learned potential's quench, last relaxed in r²SCAN+rVV10 by our DFT code.", "cubic_cell_side_angstrom": 14.475, "positions_angstrom": {"As": [[7.14, 12.28, 12.07], [3.0, 3.38, 1.54], [0.41, 10.42, 7.51], [11.44, 10.18, 0.93]], "Se": [[7.48, 11.04, 6.56], [7.79, 0.63, 10.37], [4.62, 3.36, 5.18], [3.13, 1.36, 0.14], [6.36, 10.2, 13.04], [9.3, 14.04, 4.35], [1.81, 4.51, 14.23], [2.51, 0.38, 4.96], [13.45, 9.93, 14.09], [6.14, 10.96, 3.26], [12.7, 3.46, 6.82], [9.96, 10.55, 13.53], [3.34, 6.37, 2.91], [6.65, 9.46, 4.94], [5.36, 3.94, 1.29], [10.63, 7.52, 3.48], [9.57, 3.85, 10.72], [2.14, 11.77, 13.32], [4.48, 7.14, 13.86], [4.1, 6.1, 6.43], [4.16, 11.05, 10.45], [9.46, 13.23, 7.87], [12.52, 3.27, 13.64], [5.39, 13.76, 12.84], [6.25, 11.92, 9.86], [1.18, 4.16, 4.81], [10.7, 11.07, 4.67], [0.1, 6.03, 8.24], [5.59, 0.33, 2.94], [12.23, 8.09, 6.56], [7.93, 2.99, 4.25], [12.2, 4.63, 4.83], [11.8, 6.86, 12.31], [3.43, 6.46, 10.05], [14.08, 0.13, 13.67], [11.94, 12.5, 1.48], [13.07, 6.45, 1.05], [9.37, 9.91, 7.43], [13.58, 12.09, 11.18], [9.04, 5.93, 6.49], [2.25, 14.43, 11.01], [8.26, 7.79, 0.51], [6.33, 0.36, 6.58], [13.21, 0.56, 8.81], [1.9, 2.67, 7.89], [10.93, 1.79, 2.21], [6.91, 7.16, 2.33], [8.05, 11.44, 1.93], [6.3, 8.22, 8.22], [13.78, 9.91, 3.57], [0.91, 9.22, 9.59], [1.37, 12.56, 8.1], [7.31, 0.81, 1.35], [6.37, 4.41, 8.76], [9.43, 1.1, 13.49], [7.49, 6.92, 11.51], [9.18, 9.79, 9.8], [6.53, 3.48, 12.42], [1.87, 7.87, 1.82], [11.49, 0.71, 10.43], [9.51, 2.19, 7.34], [9.76, 6.38, 8.67], [1.47, 12.98, 2.06], [2.99, 8.18, 6.74], [13.41, 13.57, 4.86], [12.64, 11.24, 7.93], [1.03, 7.56, 12.62], [9.59, 4.81, 0.3], [0.09, 1.76, 2.35]], "Si": [[2.27, 6.73, 14.35], [0.75, 13.25, 12.26], [5.07, 6.19, 1.36], [2.53, 2.55, 5.69], [6.1, 1.68, 4.72], [13.81, 12.84, 9.05], [1.91, 7.41, 8.6], [9.67, 0.69, 9.06], [8.83, 1.32, 2.97], [8.62, 0.3, 6.4], [0.43, 4.17, 6.98], [11.86, 9.12, 4.56], [7.46, 4.77, 10.77], [11.02, 6.48, 5.48], [0.67, 14.42, 3.63], [8.37, 2.28, 11.84], [7.99, 10.04, 0.13], [13.45, 7.7, 13.67], [11.7, 5.37, 14.05], [12.55, 11.87, 3.58], [10.55, 2.75, 0.17], [3.59, 12.76, 11.85], [5.11, 6.29, 8.49], [8.12, 7.8, 9.49], [1.18, 0.43, 0.83]]}}, "density": {"method": "The volume that VASP's r²SCAN+rVV10 gave after the learned potential's quench.", "known_error": "It was about 4% under the measured density in 32 chalcogenide glasses and films.", "g_per_cm3": 3.53}, "thermal_conductivity": {"method": "Calculated by the harmonic theory of Allen and Feldman, in r²SCAN+rVV10 without spin, by our plane-wave PAW DFT code. That relaxed the cell's atoms again at its volume, to 0.003 eV/Å, and found its force constants by perturbation theory, at 300 eV and Γ. They were interpolated to 4×4×4 wavevectors, with the long-ranged forces of the Born charges. A mode's diffusivity sums its couplings to the others by the heat flux, and we gave that sum's delta function a Gaussian's standard deviation of 0.47 meV, which is four spacings of the lower half of the modes. The modes have Bose–Einstein statistics, and the structure is frozen at every temperature. Anharmonicity, the long free paths of sound waves, any electrons' heat and a film's interfaces are left out.", "known_error": "It usually reads low, and it failed its check on changes. For about 35 chalcogenide glasses and films at room temperature, it gave a median of about 0.75 of the measured value, and 0.6 to 1.15 for eight in ten. Most bulk selenides read about 0.7, as did Ge₂Sb₂Te₅, the best-measured film, while one laboratory's films and two Te-rich glasses mostly read high. It followed the changes among bulk Ge–Ga–Se glasses, but among like tellurides it did worse than assuming none. Other temperatures are unchecked, and many such glasses soften or crystallise below 600 K.", "at_300_k_w_per_m_k": 0.15, "along_x_y_and_z_at_300_k_w_per_m_k": [0.162, 0.145, 0.144], "by_temperature_w_per_m_k": {"100 K": 0.124, "150 K": 0.135, "200 K": 0.143, "250 K": 0.147, "300 K": 0.15, "400 K": 0.154, "500 K": 0.155, "600 K": 0.156}}, "dielectric_response": {"method": "Perturbation theory in r²SCAN+rVV10 by our DFT code, on one shifted k-point, with the ions' part from the harmonic modes at Γ. One soft mode can dominate that part in a cell.", "known_error": "These weren't checked against measurements, and defect levels in a quenched cell's gap can inflate them. In 99 chalcogenide cells the electronic constant was a median 6% above that of a method in VASP, and the static one 9%.", "electronic_dielectric_constant": 5.04, "static_dielectric_constant": 6.28, "mean_born_charges_e": {"As": 1.62, "Se": -0.91, "Si": 2.25}}, "run_times": ["r²SCAN+rVV10 relaxation, perturbation theory with a field and Allen–Feldman sums in our DFT code (98 atoms): 817 s on 16 vCPUs (AMD EPYC)."]}